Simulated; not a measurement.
{"formula": "HgH2F5", "space_group": "P1", "property": "magnetic ground state among collinear orders", "method": {"name": "r²SCAN+rVV10", "program": "dft", "known_error": "On insulators without a U in our tests, it told rightly whether a magnet has a net moment or is an antiferromagnet in 124 of 135, missed measured ordered moments by 0.4 μB on average, and gave an order to 9 of 22 that really have none. Its competing phases and elements may have used any of our builds. Put on one zero, their energies agreed within 0.13 meV per atom in nine of ten, but about one magnetic run in fifty ended in another state."}, "notes": ["The moments are spins alone, and a site's is that within a sphere whose radius is about 0.4 of its atom's shortest bond.", "A label such as F1 counts that element's sites, in the structure's order.", "The values with spin–orbit coupling rest on a further run, with no atom moved and the spins started along c. All the others leave it out."], "caution": "Some of these results are doubtful; see the notes after them.", "structure": {"cell": {"a": 4.906, "b": 5.049, "c": 5.038, "alpha": 70.43, "beta": 60.39, "gamma": 60.02}, "sites": [["Hg", "1a", 0, 0, 0], ["H", "1a", -0.003, 0.5063, 0.5009], ["H", "1a", 0.6061, 0.6741, 0.1182], ["F", "1a", 0.1106, 0.2327, 0.5512], ["F", "1a", 0.2893, 0.5958, 0.8305], ["F", "1a", 0.5233, 0.9036, 0.0519], ["F", "1a", 0.6977, 0.3819, 0.2241], ["F", "1a", 0.8908, 0.7573, 0.4589]], "relaxed_in": "r²SCAN+rVV10", "starting_structure": "a calculated one from the Alexandria database"}, "values": {"magnetic_order": "antiferromagnetic", "kind_of_order_is_decided_in_this_method": false, "net_moment_μB_per_formula_unit": 0.0, "site_moments_μB": {"Hg": [0.32, -0.32], "F1": [0.12, -0.12], "F2": [0.24, -0.24], "F4": [0.08, -0.08], "F5": [0.09, -0.09]}, "with_spin_orbit": {"sizes_of_spin_moments_μB": {"Hg": 0.31, "F": {"from": 0.0, "to": 0.23}}}, "without_it_on_the_same_k_points": {"sizes_of_spin_moments_μB": {"Hg": 0.32, "F": {"from": 0.0, "to": 0.24}}}, "list_of_orders": [{"order": "the ground state's order (spins opposed in all of the Hg–Hg pairs at 4.91 Å, half at 5.02 Å, none at 5.82 Å and all at 6.54 Å)", "energy_meV_per_magnetic_atom": -0.4}, {"order": "parallel spins", "energy_meV_per_magnetic_atom": 0}, {"order": "spins opposed in none of the Hg–Hg pairs at 4.91 Å, all at 5.02 Å, none at 5.82 Å and none at 6.54 Å", "energy_meV_per_magnetic_atom": 0.8}, {"order": "spins opposed in all of the Hg–Hg pairs at 4.91 Å, half at 5.02 Å, all at 5.82 Å and all at 6.54 Å", "energy_meV_per_magnetic_atom": 2.0}]}, "ground_state": {"method": "r²SCAN+rVV10", "program": "dft", "energy_above_hull_meV_per_atom": 81}, "notes_on_the_results": {"notes": ["By their coarse meshes of k-points, the list's energies can be several meV off.", "The magnetic order is undecided, since the lowest states are too close to rank with confidence. One of them has a net moment of 1.0 μB per formula unit, and the values are for another. Spins are opposed in all of the Hg–Hg pairs at 4.91 Å and in none at 4.98 Å. The spins form alternating (111) layers, 4.0 Å apart.", "This is the lowest state found from 12 collinear starts. The list's distances and energies, per Hg, are from rougher runs with fewer k-points, on the structure relaxed from parallel spins. With the two compared states relaxed and with the full k-points, this state lies 0.5 meV per Hg below parallel spins. The gap depends on the order: in r²SCAN+rVV10 and on the same k-points, another state, with a net moment of 1.0 μB per formula unit, has a gap that is 0.16 eV narrower. The list leaves out further states, from +2.1 up.", "At its size, the gap in r²SCAN+rVV10 is typically 20 to 40% too narrow, by our tests, and can be under half the real one."]}}